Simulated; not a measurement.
{"formula": "Ni15GeSi4", "space_group": "P4/mmm", "property": "relaxed structure and formation energy", "method": {"name": "r²SCAN", "program": "dft", "known_error": "On alloys and other crystals with few anions or none in our tests, it missed measured formation enthalpies by 0.05 eV per atom and volumes by 1.5% on average. Its competing phases and elements may have used any of our builds. Put on one zero, their energies agreed within 0.13 meV per atom in nine of ten, but about one magnetic run in fifty ended in another state."}, "notes": ["A learned potential took the relaxation's first steps, and DFT finished it. No distortion of lower symmetry was looked for, except any that an order of spins or orbitals brings, so the crystal may be unstable against one.", "The hull is built from a list of measured and predicted phases of these elements, in the same method. Most of those were relaxed by a learned potential and then loosely by DFT, which in a few left the potential's cell as it was.", "In our tests the cohesive energies of 22 transition metals missed by 0.4 eV per atom on average, and a compound carries its elements' errors in proportion.", "The states at the Fermi level are averaged over about 0.1 eV.", "A label such as Ni1 counts that element's sites, in the structure's order.", "The formation energy is relative to ferromagnetic fcc Ni, diamond Ge and diamond Si.", "Our list of phases has no other structure of this formula, so none was compared."], "caution": "Some of these results are doubtful; see the notes after them.", "structure": {"cell": {"a": 3.479, "c": 17.392}, "sites": [["Ni", "1a", 0, 0, 0], ["Ni", "2e", 0, 0.5, 0.5], ["Ni", "2g", 0, 0, 0.2026], ["Ni", "2g", 0, 0, 0.4008], ["Ni", "4i", 0, 0.5, 0.1039], ["Ni", "4i", 0, 0.5, 0.3017], ["Ge", "1c", 0.5, 0.5, 0], ["Si", "2h", 0.5, 0.5, 0.2023], ["Si", "2h", 0.5, 0.5, 0.4008]], "relaxed_in": "r²SCAN", "before_relaxation": {"source": "a guess, made by putting other elements into another crystal's structure, and relaxing or resizing it with learned potentials", "space_group": "P4/mmm", "cell": {"a": 3.479, "c": 17.364}, "sites": [["Ni", "1a", 0, 0, 0], ["Ni", "2e", 0, 0.5, 0.5], ["Ni", "2g", 0, 0, 0.2027], ["Ni", "2g", 0, 0, 0.4009], ["Ni", "4i", 0, 0.5, 0.104], ["Ni", "4i", 0, 0.5, 0.3018], ["Ge", "1c", 0.5, 0.5, 0], ["Si", "2h", 0.5, 0.5, 0.2024], ["Si", "2h", 0.5, 0.5, 0.4009]]}}, "values": {"formation_energy_eV_per_atom": -0.398, "energy_above_hull_meV_per_atom": 1, "cohesive_energy_eV_per_atom": 5.02, "band_gap_eV": 0.0, "states_at_fermi_level_per_eV_per_atom": 0.48, "unenhanced_sommerfeld_coefficient_mJ_per_K2_per_mol_of_atoms": 1.12, "density_g_per_cm3": 8.41, "volume_Å3_per_atom": 10.52, "magnetic_order": "ferromagnetic", "kind_of_order_is_decided_in_this_method": false, "net_moment_μB_per_formula_unit": 0.5, "dimensions_of_bonding": 3, "is_polar": false, "nearest_neighbours_Å": {"Ni–Ni": 2.44, "Ni–Si": 2.44, "Ni–Ge": 2.46}, "neighbours": {"Ni1": "4 Ge at 2.46 Å and 8 Ni at 2.51 Å [cuboctahedron]", "Ni2, Ni3, Ni4 and Ni6": "8 Ni at 2.44 to 2.46 Å and 4 Si at 2.45 to 2.46 Å [cuboctahedron]", "Ni5": "2 Si at 2.44 Å, 8 Ni (2 at 2.44, 4 at 2.46 and 2 at 2.51 Å) and 2 Ge at 2.51 Å [cuboctahedron]", "Ge": "12 Ni (4 at 2.46 and 8 at 2.51 Å) [cuboctahedron]", "Si1 and Si2": "12 Ni at 2.44 to 2.46 Å [cuboctahedron]"}, "shortest_distances_of_other_pairs_Å": {"Si–Si": 3.45, "Ge–Ge": 3.48, "Ge–Si": 3.52}, "lowest_mixture_of_other_formulas": [{"formula": "Ni3Si", "space_group": "Pm-3m", "share_of_atoms": 0.8, "formation_energy_eV_per_atom": -0.437, "structure_is_from": "the Materials Project"}, {"formula": "Ni3Ge", "space_group": "Pm-3m", "share_of_atoms": 0.2, "formation_energy_eV_per_atom": -0.244, "structure_is_from": "the Materials Project"}], "energy_above_that_mixture_meV_per_atom": 1}, "notes_on_the_results": {"notes": ["The relaxed crystal is itself among the listed phases, one built by analogy with a form of Ni₁₅Sn₄Ge.", "The magnetic order is undecided, since the lowest states are too close to rank with confidence. DFT often gives a metal weak moments that the real one lacks, so this one's may not be real."]}, "run_times": {"relaxation_and_ground_state": ["The learned potential PET-OMat, first guess at the structure, which DFT may not use (20 atoms): 10 s on 4 vCPUs (AMD EPYC).", "r²SCAN single point, 11 runs (20 atoms): from 16 s (144 k-points, light settings) to 48 s (144 k-points, spin-polarised, light settings) on 4 vCPUs, summing to 6.2 min.", "r²SCAN single point, 4 runs (20 atoms): from 14 s (144 k-points, spin-polarised, light settings) to 65 s (1,024 k-points, spin-polarised) on 16 vCPUs, summing to 2.1 min.", "r²SCAN relaxation (20 atoms, 256 k-points, spin-polarised, 5 steps): 22 s on 16 vCPUs (AMD EPYC).", "r²SCAN single point with band energies (20 atoms, 1,024 k-points, bands at 130 k-points, spin-polarised): 52 s on 16 vCPUs (AMD EPYC).", "Together these used 79 vCPU-minutes."]}}